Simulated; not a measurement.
{"formula": "CsVO(PO4)", "space_group": "P2_12_12_1", "property": "magnetic ground state among collinear orders", "method": {"name": "r²SCAN+U (U = 1 eV on V)", "program": "dft", "known_error": "On oxides and halides with a U in our tests, it told rightly whether a magnet has a net moment or is an antiferromagnet in 158 of 184, missed measured ordered moments by 0.3 μB on average, and gave an order to 10 of 11 that really have none. Its competing phases and elements may have used one too. Put on one zero, their energies agreed within 0.13 meV per atom in nine of ten, but about one magnetic run in fifty ended in another state."}, "notes": ["The moments are spins alone, and a site's is that within a sphere whose radius is about 0.4 of its atom's shortest bond.", "A label such as O2 counts that element's sites, in the structure's order.", "A U can give moments to a compound with one d electron that really has none, as it does the metal SrVO₃, and VO₂, whose ions really pair."], "caution": "Some of these results are doubtful; see the notes after them.", "structure": {"cell": {"a": 7.391, "b": 7.702, "c": 9.758}, "sites": [["Cs", "4a", 0.1311, 0.1357, 0.336], ["V", "4a", 0.1113, 0.5691, 0.5399], ["P", "4a", 0.1579, 0.3647, 0.8446], ["O", "4a", 0.0129, 0.7529, 0.6586], ["O", "4a", 0.0507, 0.9588, 0.0257], ["O", "4a", 0.1557, 0.5062, 0.9587], ["O", "4a", 0.1739, 0.7409, 0.3934], ["O", "4a", 0.1922, 0.4442, 0.7041]], "relaxed_in": "r²SCAN+U (U = 1 eV on V)", "starting_structure": "a measured one from the Crystallography Open Database"}, "values": {"magnetic_order": "ferromagnetic", "kind_of_order_is_decided_in_this_method": false, "net_moment_μB_per_formula_unit": 1.0, "magnetisation_T": 0.084, "site_moments_μB": {"V": 0.71, "O2": -0.1}, "list_of_orders": [{"order": "spins opposed in all of the V–V pairs at 4.69 Å, none at 5.40 Å and all at 5.86 Å", "energy_meV_per_magnetic_atom": 0.0}, {"order": "spins opposed in half of the V–V pairs at 4.69 Å, none at 5.40 Å and half at 5.86 Å", "energy_meV_per_magnetic_atom": 0.0}, {"order": "parallel spins", "energy_meV_per_magnetic_atom": 0}, {"order": "spins opposed in all of the V–V pairs at 4.69 Å, half at 5.40 Å and half at 5.86 Å", "energy_meV_per_magnetic_atom": 0.2}]}, "ground_state": {"method": "r²SCAN+U", "program": "dft", "energy_above_hull_meV_per_atom": 0}, "notes_on_the_results": {"notes": ["By their coarse meshes of k-points, the list's energies can be several meV off.", "The lowest orders that were compared lie within 1 meV per magnetic atom of each other, so in this method the crystal would order only below about 10 K, if at all, unless other pairs of spins couple more strongly.", "The magnetic order is undecided, since the lowest states are too close to rank with confidence. One of them has opposed spins and no net moment, and the values are for another.", "This is the lowest state found from 13 collinear starts. The list's distances and energies, per V, are from rougher runs with fewer k-points, on the structure relaxed from parallel spins. With the full k-points, and relaxed only where that promised a gain, the best other state lies within 0.1 meV per V of it. The gap depends on the order: in r²SCAN+U and on the same k-points, another state, with opposed spins and no net moment, has a gap that is 0.07 eV wider. In the rougher runs, an opposed order at +0.4 meV per V has a gap in r²SCAN+U that is 0.12 eV wider than parallel spins'. The list leaves out further states, from +0.2 up.", "The electrons with a U may settle in several states, and this is the lowest that a search found in this cell."]}}